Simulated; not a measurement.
{"material": "C2/m Ni₃Sn₄(001) on Pm-3m YB₆(110)", "family": "joints between two conductors", "design": {"substrate": "YB6", "film": "Ni3Sn4", "fit": 1}, "method": "One abrupt interface between two stoichiometric slabs in vacuum, at 0 K, with the film strained to the substrate. Indices are on the axes of each space group's standard setting. Each crystal was relaxed beforehand in r²SCAN+rVV10 in VASP. The learned potential PET-MAD ranked its faces and endings, and with D3 chose the arrangement, and but for magnetic metals and some other magnets set the film's thinning and inner displacements and each slab's far face, which DFT holds as they are. r²SCAN+rVV10 in our DFT code (PAW, 480 eV, dipole correction) relaxed up to 6 Å on each side of the interface, and the same atoms of each slab alone, for up to three pairs of endings. The values are those of the pair with the highest work of separation less the cost of its two cuts, which is the potential's less what the bare slabs gain in DFT.", "check_against_measurements": {"summary": "The works were compared with published values for 30 pairs. The 6 pairs of solid elements, whose values rest on estimated surface energies, were 0.27 J/m² off (root mean square), but the 24 of a metal on a carbide, nitride or boride, mostly measured as liquid drops and then raised by 28% (the median by which the solid metals' calculated surface energies exceed their liquids' measured surface tensions), were 1.3 J/m² too high on average, and their differences hardly beat predicting none (1.15 against 1.26 J/m²). The work functions of 41 faces, nearly all of elements, were 0.31 eV off, and 0.11 eV too low on average. Works between other compounds, and the distance, are unchecked. About a fifth of the library was added after this comparison: most of its magnets, ordered alloys and semimetals, every crystal of over 24 atoms, and those with Pr, Nd or a noble gas.", "properties": {"work of separation": {"bar": "missed, with an error in a change of 1.18 J/m², against a bar of 0.45 and 1.44 for predicting no change", "least_change_taken_as_resolved": "1.45 J/m²"}, "contact potential": {"bar": "missed, with an error in a change of 0.41 eV, against a bar of 0.30 and 0.82 for predicting no change", "least_change_taken_as_resolved": "0.45 eV"}}}, "warnings": ["Nothing tests how far the two crystals would react in time, or whether this interface could be grown. Other faces, endings or oxygen contents can give very different values."], "substrate": {"formula": "YB6", "space_group": "Pm-3m", "lattice_lengths_A": [4.086, 4.086, 4.086], "face": "(110)", "cells_in_the_ending": 1, "outer_planes_before_relaxing": "B₂, B₂ at 1.1 Å, YB₂ at 2.0 Å, B₂ at 2.9 Å", "on_the_relaxed_bare_face": "each element's outermost atom lies at a depth of 0.0 Å for B and 1.6 Å for Y", "bare_work_function_eV": 5.51}, "film": {"formula": "Ni3Sn4", "space_group": "C2/m", "lattice_lengths_A": [12.135, 4.041, 5.201], "face": "(001)", "cells_in_the_ending": 1, "outer_planes_before_relaxing": "NiSn, Sn at 0.7 Å, Ni at 1.7 Å, Sn at 2.6 Å", "on_the_relaxed_bare_face": "each element's outermost atom lies at a depth of 0.0 Å for Sn and 0.2 Å for Ni", "note": "The lattice lengths are the unstrained crystal's, and the bare levels the strained film's.", "bare_work_function_eV": 4.41}, "fit": "2 cells of Ni₃Sn₄(001) on 2 of YB₆(110), with [010] along [001], in 47.2 Å² and 98 atoms; the film is strained by +1.1% and −4.8% in the plane and +1.7% along its normal", "values": {"work_of_separation_J_per_m2": 2.36, "shortest_distance_across_A": 2.01, "contact_potential_eV": -1.1}, "standard_errors": {}, "definitions": {"work_of_separation_J_per_m2": "The energy to part the interface into two relaxed slabs, with the film still strained.", "shortest_distance_across_A": "The shortest distance between an atom of the substrate and one of the film.", "contact_potential_eV": "The film's work function less the substrate's, on the bare faces that join."}, "search": ["the learned potential PET-MAD, with D3's dispersion, relaxed 32 placings of 2 pairs of endings, and has a work of separation of 2.35 J/m² for this one", "YB₆ ends, before relaxing and in one cell of its face, in B₂, B₂ at 1.1 Å, YB₂ at 2.0 Å, B₂ at 2.9 Å", "Ni₃Sn₄ ends, before relaxing and in one cell of its face, in NiSn, Sn at 0.7 Å, Ni at 1.7 Å, Sn at 2.6 Å"], "other_endings": ["in the same DFT with YB₆ ending in YB₂, B₂ at 0.9 Å, B₂ at 2.0 Å, YB₂ at 2.9 Å, which ranks 0.28 J/m² behind: contact potential +0.76 eV and work of separation 2.08 J/m², with a bare work function of 3.65 eV for YB₆ and Ni–B nearest across (its joined cell's furthest atom, of Y, moved 0.35 Å)"], "bonding": "shortest distance across 2.01 Å (Ni–B, the film's atom first); contacts within 1.17 times their covalent radii and 0.7 Å of both atoms' shortest: Ni–B 8.5 per nm² at 2.01–2.10 Å, Sn–B 8.5 per nm² at 2.29–2.48 Å", "structure": {"cell_A": [[4.086, 0.0, 0.0], [0.0, 11.557, 0.0], [0.0, 0.0, 38.4]], "symbols": "Y B B B B B B Y B B B B B B Y B B B B B B Y B B B B B B Y B B B B B B Y B B B B B B Y B B B B B B Y B B B B B B Ni Sn Sn Ni Sn Sn Ni Ni Sn Sn Ni Sn Sn Ni Ni Sn Sn Ni Sn Sn Ni Ni Sn Sn Ni Sn Sn Ni Ni Sn Sn Ni Sn Sn Ni Ni Sn Sn Ni Sn Sn Ni", "substrate_atoms": 56, "positions_from_the_learned_potential_A": [[4.07, 0.01, 6.8], [3.31, 2.89, 6.54], [0.75, 2.88, 6.54], [2.03, 1.97, 7.08], [2.03, 3.8, 7.08], [2.03, 0.89, 8.34], [2.03, 4.89, 8.34], [0.03, 2.88, 9.17], [3.26, 11.56, 9.25], [0.81, 11.56, 9.26], [2.04, 4.9, 10.09], [2.04, 0.88, 10.09], [2.04, 3.76, 11.24], [2.04, 2.02, 11.24], [0.07, 0.03, 12.24], [3.27, 2.9, 12.1], [0.82, 2.89, 12.1], [2.05, 2.04, 12.98], [2.04, 3.77, 12.95], [2.09, 0.88, 14.12], [2.01, 4.94, 14.08], [0.0, 2.85, 15.24], [3.32, 0.0, 14.97], [0.87, 11.55, 14.98], [2.0, 4.89, 15.82], [2.1, 0.83, 15.88], [2.05, 3.64, 16.85], [2.07, 2.05, 16.96], [4.07, 5.79, 6.8], [3.31, 8.66, 6.54], [0.75, 8.66, 6.54], [2.03, 7.75, 7.08], [2.03, 9.58, 7.08], [2.03, 6.67, 8.34], [2.03, 10.66, 8.34], [0.03, 8.66, 9.17], [3.26, 5.78, 9.25], [0.81, 5.78, 9.26], [2.04, 10.68, 10.09], [2.04, 6.65, 10.09], [2.04, 9.54, 11.24], [2.04, 7.8, 11.24], [4.05, 5.82, 12.24], [3.27, 8.67, 12.1], [0.82, 8.67, 12.1], [2.04, 7.82, 12.98], [2.05, 9.55, 12.95], [2.01, 6.66, 14.12], [2.09, 10.71, 14.08], [4.07, 8.62, 15.23], [3.23, 5.78, 14.98], [0.78, 5.78, 14.97], [2.1, 10.66, 15.82], [2.0, 6.61, 15.88], [2.04, 9.42, 16.85], [2.02, 7.83, 16.96], [3.06, 9.97, 31.73], [1.02, 8.38, 31.86], [3.07, 5.71, 31.39], [3.07, 7.94, 30.26], [3.07, 10.25, 29.25], [1.03, 7.59, 28.74], [3.07, 5.95, 28.56], [1.03, 5.62, 26.9], [1.03, 9.74, 26.76], [3.07, 7.07, 26.17], [3.07, 9.31, 25.19], [1.03, 5.77, 24.21], [1.03, 8.88, 23.61], [3.07, 7.22, 23.48], [1.03, 6.9, 21.81], [3.09, 5.27, 21.7], [3.04, 8.36, 21.08], [3.0, 10.66, 20.15], [0.9, 7.07, 18.99], [0.91, 10.3, 18.64], [2.99, 8.64, 18.52], [1.02, 4.19, 31.73], [3.07, 2.6, 31.86], [1.02, 11.49, 31.39], [1.02, 2.16, 30.26], [1.03, 4.47, 29.25], [3.07, 1.81, 28.74], [1.03, 0.17, 28.56], [3.07, 11.4, 26.9], [3.07, 3.96, 26.76], [1.03, 1.29, 26.17], [1.03, 3.53, 25.19], [3.07, 11.55, 24.21], [3.07, 3.1, 23.61], [1.03, 1.44, 23.48], [3.07, 1.13, 21.81], [1.0, 11.04, 21.7], [1.06, 2.58, 21.08], [1.1, 4.89, 20.15], [3.19, 1.29, 18.99], [3.18, 4.51, 18.64], [1.1, 2.86, 18.52]], "relaxed_positions_A": [[4.07, 0.01, 6.8], [3.31, 2.89, 6.54], [0.75, 2.88, 6.54], [2.03, 1.97, 7.08], [2.03, 3.8, 7.08], [2.03, 0.89, 8.34], [2.03, 4.89, 8.34], [0.03, 2.88, 9.17], [3.26, 11.56, 9.25], [0.81, 11.56, 9.26], [2.04, 4.9, 10.09], [2.04, 0.88, 10.09], [2.04, 3.76, 11.24], [2.04, 2.02, 11.24], [0.01, 0.02, 12.02], [3.27, 2.89, 12.11], [0.82, 2.89, 12.11], [2.05, 2.04, 12.99], [2.04, 3.77, 12.96], [2.09, 0.88, 14.15], [2.01, 4.93, 14.11], [0.01, 2.88, 15.34], [3.32, -0.0, 15.02], [0.87, 11.55, 15.03], [1.99, 4.87, 15.86], [2.09, 0.83, 15.93], [2.06, 3.63, 16.93], [2.08, 2.04, 17.04], [4.07, 5.79, 6.8], [3.31, 8.66, 6.54], [0.75, 8.66, 6.54], [2.03, 7.75, 7.08], [2.03, 9.58, 7.08], [2.03, 6.67, 8.34], [2.03, 10.66, 8.34], [0.03, 8.66, 9.17], [3.26, 5.78, 9.25], [0.81, 5.78, 9.26], [2.04, 10.68, 10.09], [2.04, 6.65, 10.09], [2.04, 9.54, 11.24], [2.04, 7.8, 11.24], [4.06, 5.79, 12.02], [3.27, 8.66, 12.11], [0.82, 8.67, 12.11], [2.04, 7.81, 12.99], [2.05, 9.55, 12.96], [2.0, 6.65, 14.15], [2.08, 10.71, 14.11], [4.08, 8.66, 15.34], [3.22, 5.77, 15.03], [0.77, 5.78, 15.02], [2.1, 10.65, 15.86], [2.0, 6.61, 15.93], [2.04, 9.41, 16.93], [2.01, 7.82, 17.04], [3.06, 9.94, 31.84], [1.02, 8.34, 31.98], [3.06, 5.68, 31.5], [3.07, 7.91, 30.38], [3.07, 10.22, 29.37], [1.02, 7.56, 28.86], [3.07, 5.92, 28.67], [1.02, 5.59, 27.02], [1.03, 9.71, 26.88], [3.07, 7.04, 26.28], [3.07, 9.28, 25.31], [1.02, 5.74, 24.33], [1.03, 8.85, 23.73], [3.07, 7.19, 23.59], [1.02, 6.83, 21.92], [3.08, 5.2, 21.81], [3.04, 8.29, 21.17], [3.02, 10.6, 20.25], [0.94, 7.04, 19.13], [0.93, 10.28, 18.74], [2.99, 8.6, 18.61], [1.02, 4.16, 31.84], [3.06, 2.57, 31.98], [1.02, 11.46, 31.5], [1.02, 2.13, 30.38], [1.02, 4.44, 29.37], [3.07, 1.78, 28.86], [1.02, 0.14, 28.67], [3.07, 11.37, 27.02], [3.07, 3.93, 26.88], [1.02, 1.26, 26.28], [1.03, 3.5, 25.31], [3.07, 11.52, 24.33], [3.07, 3.07, 23.73], [1.02, 1.41, 23.59], [3.07, 1.05, 21.92], [1.01, 10.98, 21.81], [1.05, 2.51, 21.17], [1.08, 4.82, 20.25], [3.16, 1.26, 19.13], [3.17, 4.5, 18.74], [1.1, 2.82, 18.61]], "largest_force_eV_per_A": 0.039}, "run_times": ["structure search with the learned potential PET-MAD and D3 (98 atoms): 150 s on 16 vCPUs (AMD EPYC).", "r²SCAN+rVV10 relaxation of a slab in our DFT code, 5 runs (42 to 98 atoms): 49 to 421 s each on 16 vCPUs (AMD EPYC, Intel Xeon).", "r²SCAN+rVV10 single point of a slab in our DFT code, 5 runs (42 to 98 atoms): 29 to 506 s each on 16 vCPUs (AMD EPYC, Intel Xeon)."]}